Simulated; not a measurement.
{"formula": "Ni2RhCu2", "space_group": "C2/m", "property": "magnetic ground state among collinear orders", "method": {"name": "r²SCAN", "program": "dft", "known_error": "On metals of V to Ni other than oxides and halides in our tests, it told rightly whether a magnet has a net moment or is an antiferromagnet in 82 of 96, made strong magnets' net moments 14% too large on average, and gave moments to 13 of 22 that have no magnetic order. Its competing phases and elements may have used any of our builds. Put on one zero, their energies agreed within 0.13 meV per atom in nine of ten, but about one magnetic run in fifty ended in another state."}, "notes": ["The moments are spins alone, and a site's is that within a sphere whose radius is about 0.4 of its atom's shortest bond.", "Moments that are too large can reverse the polarisation's sign, as they do in iron.", "In our tests r²SCAN made most magnetic metals' net moments too large, a few by over half. A weak moment can be several times too large, and even a large one may not be real."], "caution": "Some of these results are doubtful; see the notes after them.", "structure": {"cell": {"a": 8.069, "b": 3.573, "c": 5.717, "beta": 135.07}, "sites": [["Ni", "4i", 0.397, 0, 0.1986], ["Rh", "2a", 0, 0, 0], ["Cu", "4i", 0.1952, 0, 0.5967]], "relaxed_in": "r²SCAN", "starting_structure": "a calculated one from the Alexandria database"}, "values": {"magnetic_order": "ferromagnetic", "kind_of_order_is_decided_in_this_method": true, "net_moment_μB_per_formula_unit": 1.98, "magnetisation_T": 0.4, "site_moments_μB": {"Ni": 0.72, "Rh": 0.59, "Cu": 0.06}, "spin_polarisation_at_fermi_level_percent": -67, "list_of_orders": [{"order": "parallel spins", "energy_meV_per_magnetic_atom": 0}, {"order": "spins opposed in none of the Ni–Ni pairs at 2.52 Å and all at 2.55 Å", "energy_meV_per_magnetic_atom": 25}, {"order": "spins opposed in none of the Ni–Ni pairs at 2.52 Å and half at 2.55 Å (0.3 to 0.6 μB on Ni and no moment on Rh)", "energy_meV_per_magnetic_atom": 38}, {"order": "spins opposed in all of the Ni–Ni pairs at 2.52 Å and none at 2.55 Å (0.4 μB on Ni and no moment on Rh)", "energy_meV_per_magnetic_atom": 41}]}, "ground_state": {"method": "r²SCAN", "program": "dft", "energy_above_hull_meV_per_atom": 62}, "notes_on_the_results": {"notes": ["By their coarse meshes of k-points, the list's energies can be several meV off.", "The polarisation is averaged over about 0.1 eV, and is negative since it favours the minority spin.", "This is the lowest state found from 15 collinear starts. The list's distances and energies, per Ni or Rh atom, are from rougher runs with fewer k-points, on the structure relaxed from parallel spins. With the two compared states relaxed and with the full k-points, the best other state lies 23 meV per Ni or Rh atom higher. The list leaves out further states, from +42 up."]}}